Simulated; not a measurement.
{"formula": "Sc3RuIr2Ge3", "space_group": "Amm2", "property": "optical response and colour of a metal", "method": {"name": "r²SCAN", "program": "dft", "known_error": "In our tests on 21 metals, its reflectance near 633 nm missed the measured one by 4 percentage points in the median, but by 19 to 28 in copper, TiN and AuAl₂, and in an earlier test by 38 in VN."}, "notes": ["The spectrum is that of independent particles, without local fields or spin–orbit coupling. The free electrons' damping isn't calculated, but taken as 0.1 eV. The transitions between bands are smeared by 0.1 eV, and their lifetimes, which would smooth peaks and dips, are left out.", "A reflectance is a flat surface's at normal incidence, and the colour is that of its mirror reflection in daylight. They and ε are means over polarisations. The film is free-standing and has that mean ε, and the sunlight is AM1.5G. The sphere is far smaller than the wavelength, and a value for a range is a mean over photon energy. The dip is the lowest clear local minimum from 390 to 750 nm, and its place is only rough.", "The lowest plasmon is taken as the first energy at which ε₁ rises through zero with an ε₂ under 2, or under 5 if that zero is sharp. The strongest peak of energy loss can lie far higher. Over 8 eV ε₁ often grazes zero, so the plasmon can be many eV wide, and another zero could have counted. Its energy hasn't been tested against measurement."], "caution": "Some of these results are doubtful; see the notes after them.", "values": {"unscreened_plasma_energy_of_free_electrons_eV": 4.52, "least_unscreened_plasma_energy_over_polarisations_eV": 1.69, "polarisation_of_plasmon_and_onset": "along a", "lowest_plasmon_eV": 19.37, "interband_onset_eV": null, "reflectance_percent": {"450 nm": 44, "550 nm": 41, "633 nm": 50, "650 nm": 52}, "permittivity_at_633_nm": {"ε1": 3.2, "ε2": 16}, "dip_in_reflectance": {"wavelength_nm": 560, "reflectance_percent": 40}, "interband_ε2": {"0.5 eV": 11, "0.75 eV": 11, "1 eV": 21, "1.25 eV": 18, "1.5 eV": 17, "2 eV": 15, "3 eV": 18, "5 eV": 10}, "colour_CIELAB": {"L*": 71, "a*": 6, "b*": -2, "C*": 7}, "sunlight_absorbed_by_an_opaque_piece_percent": 45, "daylight_through_a_10_nm_film_percent": 32, "width_of_hyperbolic_range_eV": 0.52, "absorption_of_a_small_sphere_in_water_um2_per_um3": {"400 to 700 nm": 14, "700 to 1350 nm": 4.3}, "mean_interband_ε2_from_800_to_2500_nm": 16}, "structure": {"cell": {"a": 3.759, "b": 11.605, "c": 6.74}, "sites": [["Sc", "2a", 0, 0, 0], ["Sc", "4d", 0, 0.2072, 0.3797], ["Ru", "2b", 0.5, 0, 0.3436], ["Ir", "4e", 0.5, 0.1236, 0.712], ["Ge", "2a", 0, 0, 0.5843], ["Ge", "4e", 0.5, 0.1659, 0.0891]], "relaxed_in": "r²SCAN", "starting_structure": "a calculated one from the Open Quantum Materials Database"}, "ground_state": {"method": "r²SCAN", "program": "dft", "energy_above_hull_meV_per_atom": 6, "magnetic_order": "none"}, "notes_on_the_results": {"notes": ["The free electrons' plasma energy is 4.52 eV (7.4 along a, 1.7 along b and 1.8 along c). The plasmon is given for light polarised along a, where the crystal conducts best. That polarisation's ε₁ first rises through zero at 2.19 eV, but with an ε₂ of 7.1 that is too damped to count as a plasmon. The lowest zero that is sharp, or has little loss, is the plasmon at 19.37 eV.", "Up to 8 eV, the mean ε₂ of the transitions between bands has local peaks of 20 at 1.1 eV and 19 at 3.1 eV. For light polarised along a, the ε₂ of the transitions between bands is already over 1 at 0.3 eV, the lowest energy that is looked at, so no onset is given. A clear window, in which it stays under 1 just above the plasmon, is looked for only where the plasmon lies under 5 eV.", "At 633 nm, by axis, ε is −3.5 + 7.2i along a, 5.1 + 18i along b and 7.9 + 22i along c. Depending on the polarisation, it reflects 50% along a, 49% along b and 51% along c, a contrast of 2 points.", "Between 0.5 and 5 eV, a small sphere of it in water absorbs with its most prominent peak at 2.08 eV, where its cross-section for each volume is 17 μm² per μm³ and ε is −1.8 + 6.9i for the polarisation that absorbs most. By 5 eV that cross-section has risen further, to 46. The sphere's plasmon needs ε₁ near −3.5 and a small ε₂.", "From 0.47 eV to 0.99 eV the crystal is hyperbolic: ε₁ is negative for one polarisation and positive for another, and in both larger in size than ε₂. The loss matters least at 0.68 eV, where ε is −103 + 23i along a, 28 + 11i along b and 27 + 11i along c. Its lower end is set by the positive ε₁, and just beyond it ε is 16 + 16i along b. Its upper end is set by the positive ε₁, and just beyond it ε is 26 + 27i along b.", "Its free electrons move almost only along one direction. Such a metal often opens a gap by a Peierls distortion, which needs a larger cell or less symmetry than the relaxation allows."]}, "run_times": {"this_property": ["r²SCAN single point with independent-particle optics (9 atoms, 384 k-points, 96-point k-mesh for the optics, 140 bands, k·p interpolation between the k-points): 94 s on 4 vCPUs (AMD EPYC)."]}}